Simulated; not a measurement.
{"formula": "Tl3U3SnS8", "space_group": "R-3m", "property": "magnetic ground state among collinear orders", "method": {"name": "r²SCAN+rVV10", "program": "dft", "known_error": "On compounds of Ce, Yb and the actinides in our tests, it told rightly whether a magnet has a net moment or is an antiferromagnet in 29 of 41, and gave moments to 30 of 43 that have no magnetic order. Its competing phases and elements may have used any of our builds. Put on one zero, their energies agreed within 0.13 meV per atom in nine of ten, but about one magnetic run in fifty ended in another state."}, "notes": ["The moments are spins alone, and a site's is that within a sphere whose radius is about 0.4 of its atom's shortest bond.", "A label such as S1 counts that element's sites, in the structure's order.", "The values with spin–orbit coupling rest on a further run, with no atom moved and the spins started along c. All the others leave it out. A small change in an actinide's spin doesn't show that the coupling matters little.", "The polarisation is averaged over about 0.1 eV.", "A partly filled 5f shell has several states in r²SCAN, and a calculation can end in one that is up to 0.1 eV per atom above the lowest, with another gap and another ranking of the magnetic orders.", "The moments on uranium are the spins alone, without the orbital moment, which opposes the spin and is usually as large or larger. The real moments on uranium, and their order, may be quite different, or they may vanish.", "r²SCAN+rVV10 can give a metal moments that are too large, or that the real one lacks, and can choose the wrong order."], "caution": "Some of these results are doubtful; see the notes after them.", "structure": {"cell": {"a": 8.18, "c": 21.78}, "sites": [["Tl", "9d", 0.5, 0, 0.5], ["U", "9e", 0.5, 0, 0], ["Sn", "3a", 0, 0, 0], ["S", "6c", 0, 0, 0.2665], ["S", "18h", 0.159, 0.841, 0.6005]], "relaxed_in": "r²SCAN+rVV10", "starting_structure": "a calculated one from the Alexandria database"}, "values": {"magnetic_order": "ferromagnetic", "kind_of_order_is_decided_in_this_method": false, "net_moment_μB_per_formula_unit": 7.0, "magnetisation_T": 0.19, "site_moments_μB": {"U": 2.13, "S1": -0.05, "S2": -0.06}, "spin_polarisation_at_fermi_level_percent": 100, "whole_band_gap_of_the_insulating_spin_eV": 1.51, "with_spin_orbit": {"sizes_of_spin_moments_μB": {"U": 1.98}, "net_spin_moment_μB_per_formula_unit": 6.62}, "without_it_on_the_same_k_points": {"sizes_of_spin_moments_μB": {"U": 2.13}, "net_spin_moment_μB_per_formula_unit": 7.0}, "list_of_orders": [{"order": "spins opposed in none of the U–U pairs at 4.09 Å and all at 7.63 Å", "energy_meV_per_magnetic_atom": -0.1}, {"order": "parallel spins", "energy_meV_per_magnetic_atom": 0}, {"order": "spins opposed in 1/3 of the U–U pairs at 4.09 Å and 1/6 at 7.63 Å", "energy_meV_per_magnetic_atom": 63}, {"order": "spins opposed in 1/3 of the U–U pairs at 4.09 Å and 2/3 at 7.63 Å", "energy_meV_per_magnetic_atom": 63}]}, "ground_state": {"method": "r²SCAN+rVV10", "program": "dft", "energy_above_hull_meV_per_atom": 54}, "notes_on_the_results": {"notes": ["By their coarse meshes of k-points, the list's energies can be several meV off.", "The magnetic order is undecided, since the lowest states are too close to rank with confidence. One of them has opposed spins and no net moment, and the values are for another.", "This is the lowest state found from eight collinear starts. The list's distances and energies, per U, are from rougher runs with fewer k-points, on the structure relaxed from parallel spins. With the full k-points, and relaxed only where that promised a gain, the best other state lies 0.4 meV per U higher. The list leaves out further states, from +84 up.", "It is a half-metal, with its gap in the minority spin. r²SCAN puts the filled 5f levels of uranium too high and the empty ones too low, which can close a gap, and then makes its magnetic order and spin polarisation unreliable."]}}